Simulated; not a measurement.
{"formula": "NiTiVS4", "space_group": "Imma", "property": "orbital make-up of the electronic states", "method": {"name": "r²SCAN, with Löwdin's projections of the states", "program": "our DFT code", "known_error": "In our tests on 61 crystals, our DFT code and VASP agreed within 0.05 eV on a centre and 1 point on a share nine times in ten, but another choice of orbitals often changes a share by 10 to 60% of itself, and typically moves a centre by 0.1 eV, or by 0.3 for an early metal's d and 0.7 for a metal's p."}, "notes": ["Our DFT code projects the states on free atoms' orbitals, made orthogonal by Löwdin's method, and our own script averages over energy, so counts and shares are approximate.", "A shell's centre is the mean energy of the middle 80% of its filled states, over all its element's atoms, and its marks are the means around their 10% and 90% points. Its count includes its share of the bonds, so a formally empty shell has one too.", "Energies are from the Fermi level, and states are counted down to −12 eV, or −17 for Ti 3d, V 3d and S 3p. A shell may have gaps between its marks, so its centre is a mean and needn't be a level. Weight in a distant band can pull a mark far out, and the centre too.", "Densities of states are of both spins, and are converged to about 5%, except beside narrow peaks and in dips. Those at the Fermi level are averaged over about 0.1 eV, so beside a steep edge they take in its tail.", "The rest of the states lies in shells that aren't named, such as most elements' outer s, or in no orbital, as between the atoms. Most metals' empty p shells aren't projected on, so their neighbours' counts and shares take in part of that weight.", "The remaining notes are on the crystal's structure and ground state.", "Without a U, r²SCAN can turn an insulating sulfide or selenide with moments into a metal, as r²SCAN did GaV₄S₈ in our tests, though most such metals had no gap in HSE06 either.", "r²SCAN can give a metal moments that are too large, or that the real one lacks, and can choose the wrong order."], "values": {"filled_shells": {"Ni 3d": {"electrons_per_atom": 8.7, "centre_eV": -2.06, "lower_mark_eV": -4.5, "upper_mark_eV": -0.7}, "Ti 3d": {"electrons_per_atom": 2.6, "centre_eV": -3.23, "lower_mark_eV": null, "upper_mark_eV": -0.6}, "V 3d": {"electrons_per_atom": 3.7, "centre_eV": -2.23, "lower_mark_eV": -6.0, "upper_mark_eV": -0.4}, "S 3p": {"electrons_per_atom": 4.7, "centre_eV": -4.0, "lower_mark_eV": -5.8, "upper_mark_eV": -1.7}}, "states_at_the_fermi_level_per_eV_per_atom": 0.33, "mean_states_per_eV_per_atom_in_ranges_from_the_fermi_level": {"−1.5 to 0 eV": 0.75, "−0.3 to 0 eV": 0.43, "0 to 0.3 eV": 0.48, "0 to 1.5 eV": 0.69}, "shares_at_the_fermi_level_percent": {"Ni 3d": 37, "V 3d": 28, "S 3p": 16, "Ti 3d": 13, "the rest": 6}, "states_at_the_fermi_level_per_eV_per_atom_of_its_element": {"Ni 3d": 0.88, "Ti 3d": 0.3, "V 3d": 0.65, "S 3p": 0.094}}, "structure": {"cell": {"a": 6.95, "b": 7.103, "c": 9.694}, "sites": [["Ni", "4e", 0, 0.25, 0.632], ["Ti", "4a", 0, 0, 0], ["V", "4c", 0.25, 0.25, 0.25], ["S", "8h", 0, 0.0139, 0.2516], ["S", "8i", 0.2411, 0.25, -0.0006]], "relaxed_in": "r²SCAN", "starting_structure": "a calculated one from the Alexandria database"}, "ground_state": {"method": "r²SCAN", "program": "our DFT code", "energy_above_hull_meV_per_atom": 11, "magnetic_order": "ferrimagnetic"}, "notes_on_the_results": {"notes": ["Part of Ti 3d lies far down, among the s bands, which pull its lower mark down to −8.2 eV, so that isn't given as a value.", "Within 1.5 eV of the Fermi level the density of states, per eV and atom and averaged over about 0.1 eV, is highest (1.32) at −1.20 eV. It stays above half of that from −1.83 to −0.98 eV, which reaches beyond those 1.5 eV. Within 1.5 eV of the Fermi level it is lowest (0.33) at the Fermi level."]}, "run_times": {"this_property": ["Our DFT code, r²SCAN single point with density of states (14 atoms, 7×7×7 k-mesh, 13×13×13 k-mesh for the density of states, spin-polarised): 92 s on 16 vCPUs (AMD EPYC)."]}}